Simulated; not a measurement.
{"formula": "CeFe4P12", "space_group": "Im-3", "property": "relaxed structure and ground state", "method": {"name": "r²SCAN", "program": "VASP 6.6.1", "in_general": "The crystal is relaxed with density functional theory in VASP, a plane-wave PAW code, using r²SCAN, a meta-GGA functional, with spin. DFT starts from a learned potential's guess (PET-MAD or PET-OMat) where that lies near the starting structure, and from the starting structure too where the guess goes far. A few collinear magnetic orders are tried wherever a moment survives, and the relaxation keeps the starting symmetry unless such an order lowers it. All this is at 0 K, for perfectly ordered crystals, without zero-point energy, spin–orbit coupling, a Hubbard U or long-range dispersion forces. VASP gives the energies, forces and stresses, and our own optimiser moves the atoms and the cell, with the stress corrected for the finite cutoff.", "caveats": ["r²SCAN puts the magnetic metals Cr, Fe and Co too low in energy beside many of their compounds, so one that has been made can seem unstable, most of all where that element is among its competing phases. In our tests, the formation energies of CoSb, Co₂P, Zr₂Co, HfCo₂, FeGe, FeSi and Cr₃Si lay about 0.1 to 0.2 eV per atom above measured ones, but those of Pt's alloys with Cr or Fe (CrPt₃, FePt, FePt₃ and Fe₃Pt) lay about as far below."]}, "notes": ["r²SCAN leaves the 4f electron of trivalent Ce at the Fermi level, which can make an insulator a metal. A partly filled 4f shell has several states in r²SCAN, and a calculation can end in one that is up to 0.1 eV per atom above the lowest. r²SCAN puts the magnetic metals Cr, Fe and Co too low in energy beside many of their compounds, so one that has been made can seem unstable, most of all where that element is among its competing phases. In our tests, the formation energies of CoSb, Co₂P, Zr₂Co, HfCo₂, FeGe, FeSi and Cr₃Si lay about 0.1 to 0.2 eV per atom above measured ones, but those of Pt's alloys with Cr or Fe (CrPt₃, FePt, FePt₃ and Fe₃Pt) lay about as far below."], "structure": {"cell": {"a": 7.757}, "sites": [["Ce", "2a", 0, 0, 0], ["Fe", "8c", 0.25, 0.25, 0.25], ["P", "24g", 0, 0.151, 0.3514]], "relaxed_in": "r²SCAN", "starting_structure": "a calculated one from the Materials Project", "before_relaxation": {"space_group": "Im-3", "cell": {"a": 7.751}, "sites": [["Ce", "2a", 0, 0, 0], ["Fe", "8c", 0.25, 0.25, 0.25], ["P", "24g", 0, 0.1509, 0.3515]]}}, "values": {"volume_Å3_per_atom": 13.73, "density_g_per_cm3": 5.23, "formation_energy_eV_per_atom": -0.592, "cohesive_energy_eV_per_atom": 4.32, "band_gap_eV": 0.55, "least_direct_gap_eV": 0.6, "magnetic_order": "none"}, "notes_on_the_results": {"notes": ["Relaxed CeFe₄P₁₂: space group Im-3, 17 atoms in the primitive cell, 13.73 Å³ per atom, 5.23 g/cm³", "Neighbours: Ce has 12 P at 2.97 Å and 8 Fe at 3.36 Å [distorted CeP₁₂ icosahedron]. Fe has 6 P at 2.23 Å and 2 Ce at 3.36 Å [FeP₆ octahedron, angles 83 to 97°]. P has 2 Fe at 2.23 Å, 2 P at 2.31 and 2.34 Å and 1 Ce at 2.97 Å. The shortest Fe–Fe distance is 3.88 Å.", "Formation energy: −0.592 eV per atom, from fcc Ce (space group Fm-3m), ferromagnetic bcc Fe (space group Im-3m) and black P (space group Cmce; measured enthalpies usually start from red P or else from white P, which lies higher).", "Magnetism: no moments survive from a start with parallel spins.", "Band gap (r²SCAN): 0.55 eV, indirect, from Γ to a point near k = (0.46, 0, 0.32). The least direct gap is 0.60 eV, at Γ. Here k is in the reciprocal axes of the conventional cell."]}, "run_times": {"this_calculation": ["VASP, r²SCAN single point, 3 runs (17 atoms): from 11 min (128 k-points) to 72 min (5×5×5 k-mesh) on 4 vCPUs (AMD EPYC), summing to 2.0 h.", "The learned potential PET-OMat, finite-difference Hessian to precondition DFT's relaxation, 2 runs (17 atoms): 10 to 11 s each on 4 vCPUs (Intel Xeon).", "VASP, r²SCAN relaxation, 2 runs (17 atoms): 17 min (4×4×4 k-mesh, 11 steps) and 19 min (5×5×5 k-mesh, 4 steps) on 16 vCPUs.", "VASP, r²SCAN single point with band energies (17 atoms, 5×5×5 k-mesh, bands at 71 k-points): 12 min on 16 vCPUs (AMD EPYC).", "Together these used 21 vCPU-hours."]}}